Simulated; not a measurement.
{"formula": "Ca2PtRhO6", "space_group": "C2/m", "property": "effective masses", "method": {"name": "r²SCAN without spin–orbit coupling or phonons, as the bare bands' conductivity masses, averaged over each edge's carriers at 300 K", "program": "The DFT code and BoltzTraP2 26.3.1", "known_error": "We have no test on magnets or on bands as narrow as its electrons' and holes', whose masses depend strongly on the functional, and whose real carriers often hop as small polarons."}, "notes": ["A carrier's mass is the harmonic mean over directions.", "The distance to the next band is the least at one k-point, among the states within 0.1 eV of the edge.", "Spin–orbit coupling on its heavy atoms can change the masses markedly.", "The moments are held in their order, which a real crystal may have lost at 300 K. Another order, even of nearly the same energy, can halve or double a heavy mass.", "The remaining notes are on the crystal's structure and ground state.", "The magnetic orders were compared without spin–orbit coupling, which is strong on Rh, and can change which is lowest.", "r²SCAN can choose the wrong magnetic order, or give one to a crystal that really has none."], "caution": "Some of these results are doubtful; see the notes after them.", "structure": {"cell": {"a": 9.874, "b": 3.126, "c": 7.289, "beta": 90.42}, "sites": [["Ca", "4i", 0.2489, 0, 0.2572], ["Pt", "2a", 0, 0, 0], ["Rh", "2c", 0, 0, 0.5], ["O", "4i", 0.0776, 0, 0.7475], ["O", "4i", 0.3703, 0, 0.9554], ["O", "4i", 0.3727, 0, 0.5513]], "relaxed_in": "r²SCAN", "starting_structure": "a calculated one, made by putting other elements into a structure from the Materials Project or the Crystallography Open Database and relaxing it with the learned potential PET-OMat"}, "values": {"electron_mass_mₑ": 14, "electron_masses_by_direction_mₑ": {"along b": 7.4, "along c": 16, "along a": 48}, "electron_density_of_states_mass_mₑ": 14, "effective_density_of_conduction_states_at_300_K_per_cm3": 1.3e+21, "distance_to_the_next_conduction_band_of_its_spin_eV": 1.31, "hole_mass_mₑ": 4.5, "hole_masses_by_direction_mₑ": {"along b": 1.8, "at 16° from the normal to the bc plane": 13, "at 16° from c": 22}, "hole_density_of_states_mass_mₑ": 4.9, "effective_density_of_valence_states_at_300_K_per_cm3": 2.7e+20, "distance_to_the_next_valence_band_of_its_spin_eV": 0.29}, "ground_state": {"method": "r²SCAN", "program": "dft", "energy_above_hull_meV_per_atom": 0, "magnetic_order": "antiferromagnetic"}, "notes_on_the_results": {"notes": ["The gap of these bands, 0.22 eV, is well under HSE06's, 1.57, but HSE06 can overstate the gaps of such compounds, so either may be the nearer.", "The real crystal may be a metal, without these band edges.", "The magnetic cell is twice as large as the crystal's primitive cell. That folds the bands, so the next band can be the same one, brought from another wavevector.", "The remaining notes are on the crystal's structure and ground state.", "Without a U, the gap in r²SCAN of a compound with moments on an open d shell can be several times too narrow."]}, "run_times": {"this_property": ["r²SCAN single point with band energies, 6 runs (20 atoms, 432 k-points, spin-polarised): from 37 s (bands at 1 k-point) to 1.7 min (bands at 320 k-points) on 16 vCPUs (AMD EPYC), summing to 6.3 min.", "BoltzTraP2, band interpolation and Boltzmann transport (20 atoms, 6 bands, 501 irreducible k-points): 6 s on 4 vCPUs (Intel Xeon).", "Together these used 1.7 vCPU-hours."]}}